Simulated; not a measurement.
{"formula": "SrLa2Mg3", "space_group": "P4/mmm", "property": "Bader charges", "method": {"name": "r²SCAN, with Bader's analysis of the density", "program": "our DFT code", "known_error": "In our tests on over 100 crystals, our DFT code's and VASP's mean charges of an element differed by 0.01 e in the median, and by about 0.3 e at most, in perchlorates, where our DFT code's match a calculation with all the electrons."}, "notes": ["Sites are numbered by element in the order of the structure's list, and are given only where an element's atoms differ by 0.05 e or more.", "A Bader charge is not an oxidation state: in a salt it's usually smaller, and in an alloy it also counts how the atoms share the space.", "Our own script averages the atoms' charges, and gives any maximum of the density on a bond between two like atoms of a non-metal or metalloid to those atoms.", "Electrons between the atoms, as in an electride, count as an atom's unless the density has a maximum there."], "values": {"mean_charges_e": {"Sr": 1.14, "La": 0.65, "Mg": -0.81}, "charges_of_unlike_sites_e": {"Mg1": -0.59, "Mg2": -0.92}, "mean_basin_volumes_Å3": {"Sr": 25.2, "La": 33.5, "Mg": 35.9}}, "structure": {"cell": {"a": 4.048, "c": 12.193}, "sites": [["Sr", "1a", 0, 0, 0], ["La", "2g", 0, 0, 0.3442], ["Mg", "1d", 0.5, 0.5, 0.5], ["Mg", "2h", 0.5, 0.5, 0.1833]], "relaxed_in": "r²SCAN", "starting_structure": "a calculated one from the Alexandria database"}, "ground_state": {"method": "r²SCAN", "program": "our DFT code", "energy_above_hull_meV_per_atom": 23, "magnetic_order": "none"}, "run_times": {"this_property": ["Our DFT code, r²SCAN single point with Bader charges (6 atoms, 432 k-points): 16 s on 4 vCPUs (AMD EPYC)."]}}